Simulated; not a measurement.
{"formula": "RbH2I", "space_group": "Pmmn", "property": "effective masses", "method": {"name": "r²SCAN+rVV10 without spin–orbit coupling or phonons, as the bare bands' conductivity masses, averaged over each edge's carriers at 300 K", "program": "The DFT code and BoltzTraP2 26.3.1", "known_error": "We have no test on bands as narrow as its holes', whose masses depend strongly on the functional, and whose real carriers often hop as small polarons, while in our tests the electrons' masses of 12 semiconductors were 8% off HSE06's."}, "notes": ["A carrier's mass is the harmonic mean over directions.", "The distance to the next band is the least at one k-point, among the states within 0.1 eV of the edge.", "Spin–orbit coupling on its heavy atoms can change the masses markedly.", "The remaining notes are on the crystal's structure and ground state.", "The gap in r²SCAN+rVV10 is typically 20 to 30% too narrow, by our tests.", "With spin–orbit coupling a gap in r²SCAN+rVV10 is usually too narrow, so it needn't be nearer the real one than the gap without."], "caution": "The crystal's structure or ground state is in some doubt; see the notes after the results.", "values": {"electron_mass_mₑ": 1.0, "electron_masses_by_direction_mₑ": {"along c": 0.73, "along a": 1.1, "along b": 1.6}, "electron_density_of_states_mass_mₑ": 1.1, "effective_density_of_conduction_states_at_300_K_per_cm3": 3e+19, "conduction_bottom_at": "Γ", "distance_to_the_next_conduction_band_eV": 0.34, "hole_mass_mₑ": 3.1, "hole_masses_by_direction_mₑ": {"along a": 2.1, "along b": 2.6, "along c": 9.5}, "hole_density_of_states_mass_mₑ": 3.4, "effective_density_of_valence_states_at_300_K_per_cm3": 1.6e+20, "valence_top_at": "Γ", "distance_to_the_next_valence_band_eV": 0.0}, "structure": {"origin_choice": 2, "cell": {"a": 5.085, "b": 5.403, "c": 7.819}, "sites": [["Rb", "2a", 0.25, 0.25, 0.2451], ["H", "4e", 0.25, 0.6808, 0.5343], ["I", "2a", 0.25, 0.25, 0.7833]], "relaxed_in": "r²SCAN+rVV10", "starting_structure": "a calculated one from the Alexandria database"}, "ground_state": {"method": "r²SCAN+rVV10", "program": "dft", "energy_above_hull_meV_per_atom": 28, "magnetic_order": "none"}, "notes_on_the_results": {"notes": ["The remaining notes are on the crystal's structure and ground state.", "The crystal's strongest bonds, judged by their lengths, formed layers before its relaxation, and now form a three-dimensional network."]}, "run_times": {"this_property": ["r²SCAN+rVV10 single point with band energies (8 atoms, 54 k-points, bands at 54 k-points): 13 s on 4 vCPUs (Intel Xeon).", "r²SCAN+rVV10 single point with band energies, 4 runs (8 atoms, 54 k-points): from 7 s (bands at 320 k-points) to 10 s (bands at 272 k-points) on 16 vCPUs (Intel Xeon), summing to 33 s.", "BoltzTraP2, band interpolation and Boltzmann transport (8 atoms, 8 bands, 550 irreducible k-points): 6 s on 4 vCPUs (AMD EPYC).", "Together these used 10 vCPU-minutes."]}}